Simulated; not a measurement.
{"formula": "CrTa4Se4", "space_group": "Pbam", "property": "electric field gradients and quadrupole couplings", "method": {"name": "r²SCAN+rVV10", "program": "dft", "known_error": "In our tests on 74 crystals, 83 quadrupole couplings of various elements lay typically 10% from the measured ones, and within 25% four times in five, though small ones can be far off."}, "notes": ["The gradients are for atoms at rest. Vzz is the tensor's principal value of largest size. A coupling is the size of eQVzz/h, for the isotope's tabulated quadrupole moment Q (Stone, IAEA, INDC(NDS)-0833, 2021). A site's number counts its element's sites in the structure's order.", "Spin–orbit coupling is left out, which can move the gradients at and beside Ta. In our tests it moved some heavy elements' by next to nothing, and Bi's in Bi₂Se₃ by over half.", "The remaining notes are on the crystal's structure and ground state.", "r²SCAN puts the magnetic metals Cr, Fe and Co too low in energy beside many of their compounds, so this crystal's energy above the hull may be too high."], "caution": "Some of these results are doubtful; see the notes after them.", "values": {"sites": {"Cr": {"Vzz_1e21_V_per_m2": 2.77, "asymmetry": 0.09, "Vzz_axis": "along c (towards a neighbouring Cr)", "isotope": "53Cr", "quadrupole_coupling_size_MHz": 10.0, "highest_NQR_line_MHz": 5.03}, "Ta1": {"Vzz_1e21_V_per_m2": -23.2, "asymmetry": 0.84, "isotope": "181Ta", "quadrupole_coupling_size_MHz": 1776, "highest_NQR_line_MHz": 352}, "Ta2": {"Vzz_1e21_V_per_m2": -22.9, "asymmetry": 0.83, "isotope": "181Ta", "quadrupole_coupling_size_MHz": 1752, "highest_NQR_line_MHz": 348}, "Ta3": {"Vzz_1e21_V_per_m2": -22.9, "asymmetry": 0.88, "isotope": "181Ta", "quadrupole_coupling_size_MHz": 1759, "highest_NQR_line_MHz": 345}, "Ta4": {"Vzz_1e21_V_per_m2": -23.2, "asymmetry": 0.78, "isotope": "181Ta", "quadrupole_coupling_size_MHz": 1780, "highest_NQR_line_MHz": 357}, "Se1": {"Vzz_1e21_V_per_m2": -5.72, "asymmetry": 0.35}, "Se2": {"Vzz_1e21_V_per_m2": -5.6, "asymmetry": 0.45}, "Se3": {"Vzz_1e21_V_per_m2": -5.66, "asymmetry": 0.38}, "Se4": {"Vzz_1e21_V_per_m2": -5.73, "asymmetry": 0.42}}}, "structure": {"cell": {"a": 9.892, "b": 17.425, "c": 4.678}, "sites": [["Cr", "4e", 0, 0, 0.25], ["Ta", "4g", 0.0815, 0.1265, 0], ["Ta", "4g", 0.2235, 0.954, 0], ["Ta", "4h", 0.1005, 0.8781, 0.5], ["Ta", "4h", 0.2155, 0.0571, 0.5], ["Se", "4g", 0.1584, 0.8067, 0], ["Se", "4g", 0.1575, 0.5905, 0], ["Se", "4h", 0.1276, 0.201, 0.5], ["Se", "4h", 0.1457, 0.4267, 0.5]], "relaxed_in": "r²SCAN+rVV10", "starting_structure": "a guess, made by putting other elements into another crystal's structure, and relaxing or resizing it with learned potentials"}, "ground_state": {"method": "r²SCAN+rVV10", "program": "dft", "energy_above_hull_meV_per_atom": 37, "magnetic_order": "none"}, "notes_on_the_results": {"notes": ["By Löwdin's projections, Cr's d orbitals hold 5.18 electrons, and dxy + dx²−y² − (dxz + dyz)/2 − dz² is +0.19, with z along the axis of Vzz. These counts move charge from anions to cations, so they compare only between sites with like neighbours, and to about 0.03 electron. A positive imbalance makes Vzz more positive, but uneven p orbitals, which aren't counted, often outweigh it.", "At Ta1, Ta2, Ta3, Ta4, Se1, Se2, Se3 and Se4, a coarser mesh of k-points may change the gradient by up to a quarter, or by 0.04 × 10²¹ V/m² where it is small.", "Where the asymmetry is near 1, Vzz's sign and axis say little.", "The remaining notes are on the crystal's structure and ground state.", "The crystal's relaxation moved far from the starting structure.", "Spin–orbit coupling takes the ground state's density of states at the Fermi level from 0.17 to 0.21 per eV per atom."]}, "run_times": {"this_property": ["r²SCAN+rVV10 single point with electric field gradients, 2 runs (36 atoms): 30 s (72 k-points) and 65 s (128 k-points) on 16 vCPUs (AMD EPYC).", "r²SCAN+rVV10 single point (36 atoms, 165 k-points): 2.1 min on 16 vCPUs (AMD EPYC).", "Together these used 58 vCPU-minutes."]}}